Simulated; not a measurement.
{"formula": "MoN", "space_group": "P-6m2", "property": "dilute substitutional solute", "of": {"solute": "Sn"}, "method": {"name": "r²SCAN supercell, relaxed in a fixed cell and corrected for its strain", "program": "dft", "known_error": "In pure non-magnetic metals, plain r²SCAN missed 22 measured heats of solution by 0.13 eV on average and up to 0.5, 32 changes of volume by 0.6 Å³ and up to 3.8, with transition metals' the worst, and 18 bindings with a vacancy by 0.07 eV and up to 0.2, and all three heats at saturation were 0.3 to 0.7 eV too high; no compound was checked."}, "notes": ["One atom of Sn took the place of one of Mo or N in a supercell of 64 atoms that repeats every 9.5 Å, and the atoms were relaxed in the fixed cell. Each of two unlike sites was calculated."], "caution": "Some of these results are doubtful; see the notes after them.", "structure": {"cell": {"a": 2.862, "c": 2.84}, "sites": [["Mo", "1a", 0, 0, 0], ["N", "1d", "1/3", "2/3", 0.5]], "relaxed_in": "r²SCAN", "starting_structure": "a calculated one from the Open Quantum Materials Database"}, "values": {"replaces": "Mo", "heat_of_solution_from_its_element_eV": 3.45, "chemical_potential_of_the_replaced_atom_for_that_heat_from_its_element_eV": 0.0, "heat_of_solution_at_saturation_eV": 3.45, "change_of_volume_Å3_per_solute_atom": 7.1}, "ground_state": {"method": "r²SCAN", "program": "dft", "energy_above_hull_meV_per_atom": 140, "magnetic_order": "none"}, "notes_on_the_results": {"notes": ["Its heat of solution on Mo is 3.45 eV, counted from grey Sn (space group Fd-3m). By these energies the host lies above a mixture of other phases, and so can't grow in equilibrium. The conditions that those would set stand in for its growth, with a chemical potential, counted from the element at 0 K, of 0.00 eV for Mo. The heat would be 5.83 eV on N. None of the compounds of Sn that were calculated would form first in that growth, so the heat at saturation is the same. The higher the heat at saturation, the less dissolves. The host lies 140 meV per atom above its competing phases of other formulas, and is taken as level with them for the chemical potentials, which is a convention: setting them by the host and some of those phases could move a heat by many times that much. r²SCAN puts grey tin about 0.1 eV too low beside the metal, which raises a heat that is counted from it.", "With the Sn on Mo, relaxing moves the nearest atoms: 6 N by 0.13 Å outwards. The Sn stays on the site, and as nearest neighbours has 6 N at 2.31 Å. By the cell's stress and the host's bulk modulus, each atom of Sn would swell the crystal by 7.1 Å³, or 70% of a mean atom's volume. For the fixed cell's strain, 0.06 eV has been taken off its energy there. For a large misfit, larger cells changed the heats by up to 0.2 eV in our three tests, and may change them by more. This state has no moments, and no run started with one on the solute.", "On N the Sn would change the volume by +20.5 Å³, and has 6 Mo at 2.48 Å and 6 N at 2.90 Å.", "No site between the atoms was calculated. Each cell was relaxed again after the Sn had been pushed 0.3 Å off its place, so that no symmetry could hold it. That gained no more than 0.02 eV. A lower form may still have been missed. Zero-point motion and the entropy of vibrations are left out.", "The remaining notes are on the crystal's structure and ground state.", "Another structure of this formula, a measured one (COD 1532798) in space group P6_3mc, lies 107 meV per atom below the crystal."]}, "run_times": {"this_property": ["Choice of a supercell: 4 s on 16 vCPUs (AMD EPYC).", "r²SCAN single point (2 atoms, 6,912 k-points): 7 s on 4 vCPUs (Intel Xeon 6975P-C).", "r²SCAN single point, 2 runs (2 atoms, 6,912 k-points): 12 to 14 s each on 4 vCPUs (AMD EPYC).", "r²SCAN single point, 4 runs (64 atoms): from 39 s (3×3×3 k-mesh, spin-polarised) to 1.7 min (6×6×6 k-mesh) on 16 vCPUs (AMD EPYC), summing to 4.6 min.", "r²SCAN relaxation in a fixed cell, 6 runs (64 atoms, 3×3×3 k-mesh): from 31 s (4 steps) to 72 s (7 steps) on 16 vCPUs (AMD EPYC), summing to 4.8 min.", "Together these used 2.6 vCPU-hours.", "Its runs, timed or not, include those on the perfect crystal, but not any shared ones behind its elements' energies and its competing phases."]}}